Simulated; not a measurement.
{"material": "GaSe-type In₂SeTe (Se–In–In–Te from the bottom) on GaSe-type In₂SeTe (Te–In–In–Se from the bottom), antiparallel", "series": ["One layer on GaSe-type In₂SeTe (Te–In–In–Se from the bottom), antiparallel, on a common lattice: the upper layer changes", "GaSe-type In₂SeTe (Se–In–In–Te from the bottom) on one layer, antiparallel, on a common lattice: the lower layer changes", "Bilayers of one compound, of GaSe's type, with a centre of inversion: the compound changes"], "method": "Plane-wave PAW DFT in VASP, with static nuclei and a dipole correction, for a free-standing stack. It's relaxed in r²SCAN+rVV10 at 380 eV and 9×9 k-points, and again in each of rev-vdW-DF2, optB86b-vdW and LDA, on that method's own lattice. The lattice is the lone layer's. HSE06-D3(BJ) gives single points on the r²SCAN+rVV10 structures, at 350 eV and 6×6 k-points. Levels are generalised Kohn–Sham ones, on the mesh and the lines of symmetry, or for HSE06 on its mesh and at the main method's edges and valleys. Spin–orbit coupling is left out unless it's named, and starts with spin were tried in r²SCAN+rVV10. Each layer's type of structure is assumed, and it may never have been made in that form. The whole upper layer is shifted along the cell's long diagonal, and at each shift only its mean place in the plane is held. Each stacking keeps its symmetry, which in the hollows is threefold. Barriers and stresses are read from a Fourier series through those energies and slopes. Real bilayers switch by moving their walls, so the barrier gives no coercive field. The FFT grids are set by hand, so that compared runs share them, and VASP warns wherever one is under its accurate size.", "definitions": "In the eclipsed stacking the facing anions lie over each other, and the hollow ones are a third and two thirds of the cell's long diagonal from it. A stacking's letters are its planes' sites from the bottom, with capitals for the anions and a space between layers. Two layers are parallel if the sites run the same way from the first plane of each to its second. The binding energy is against the layers alone on the same lattice, per area of one interface, and a spacing is between the facing planes of atoms.", "known_errors": ["Against measurements, r²SCAN+rVV10's mean absolute error, as a share of their mean, is 16% for the steps of BN's and four dichalcogenides' parallel stacks of 2 to 6 layers (chiefly Wang et al., arXiv:2108.07659, and Cao et al., arXiv:2407.20303; 14 values, mostly too low; 18% in changes between like cases, with 13 of 16 the right way; mark met); 2.8% for a BN bilayer's steps up to 1.7 GPa (arXiv:2609.30491; 5 values, mostly too high; 13% in changes between like cases, with 10 of 10 the right way; mark met); 6% for the splittings at K between the layers of WSe₂ (2 values; 36% in changes between like cases, with 1 of 1 the right way; mark met); 7% for bilayers' shear modes (10 values, mostly too low; 29% in changes between like cases, with 4 of 4 the right way; mark met); 6% for their breathing modes (7 values, mostly too low; 48% in changes between like cases, with 5 of 5 the right way; mark met); 51% for a shear wall's width in WS₂ (Weston et al., arXiv:1911.12664, who don't define it; 1 value, too high; mark missed); 0.3% for hexagonal layers' lattice constants, against their bulk crystals' (11 values, mostly too high; 2.2% in changes between like cases, with 53 of 53 the right way; mark met); 1.6% for the distances between layers' middles, against their bulk crystals' (13 values, mostly too high; 3.4% in changes between like cases, with 67 of 67 the right way; mark met). The marks are our own, and were set beforehand.", "Barriers and binding energies weren't checked against measurements. In an early sample of these bilayers, the bridge's energy differs from the RPA's by 6% (40 cases, and 30% at worst) in r²SCAN+rVV10, and by 77% (40 cases, mostly above, and 124% at worst) in HSE06-D3(BJ). Neither the RPA nor HSE06-D3(BJ) has its own spacings, on which that energy depends steeply.", "The LDA has no long-range dispersion. Its binding energies in an early sample of bilayers differ from r²SCAN+rVV10's by 34% (144 cases, mostly below, and 50% at worst).", "In an early sample, Quantum ESPRESSO differs from VASP by 7% (47 cases, mostly below, and at worst −9.9 against +1.9 mV) in the step, and 11% (56 cases, mostly below, and 18% at worst) in the bridge's energy. Each such percentage is the sum of the differences' sizes over the sum of the values'. A later case can differ by more than the sample's worst.", "A Janus layer's own step differs between the codes through Quantum ESPRESSO's potentials, which were made for PBE. In one MoSSe layer its step is 11% under VASP's with PseudoDojo's and 5% over with SG15's, while harder potentials move VASP's by under 2%.", "Band edges and gaps weren't checked against measurements. These methods' gaps, HSE06's included, are usually under a free layer's quasiparticle gap."], "layers_from_the_bottom": [{"layer": "GaSe-type In₂SeTe (Te–In–In–Se from the bottom)", "structure": "of GaSe's type", "r²SCAN+rVV10": {"own_lattice_constant_A": 4.154, "strain_percent": 0.0, "size_of_its_own_step_V": 0.29}}, {"layer": "GaSe-type In₂SeTe (Se–In–In–Te from the bottom)", "structure": "of GaSe's type", "r²SCAN+rVV10": {"own_lattice_constant_A": 4.154, "strain_percent": 0.0, "size_of_its_own_step_V": 0.29}}], "symmetry": "The pair has a centre of inversion at every shift, so no stacking has a dipole, and it isn't a sliding ferroelectric.", "lattice_constant_A": {"r²SCAN+rVV10": 4.154, "rev-vdW-DF2": 4.183, "optB86b-vdW": 4.169, "LDA": 4.097}, "binding_energy_in_the_lower_hollow_meV_per_A2": {"r²SCAN+rVV10": 15.07, "LDA": 12.09}, "stackings": {"first hollow": {"sites": "AbbA BaaB", "spacing_A": {"r²SCAN+rVV10": 3.099, "rev-vdW-DF2": 3.031, "optB86b-vdW": 3.015, "LDA": 2.892}, "upward_force_left_on_the_upper_layer_eV_per_A_per_cell": {"HSE06-D3(BJ)": -0.089}, "shear_mode_of_rigid_layers_per_cm": {"r²SCAN+rVV10": 12.5, "optB86b-vdW": 12.1, "LDA": 12.7}, "breathing_mode_of_rigid_layers_per_cm": {"r²SCAN+rVV10": 22.8, "rev-vdW-DF2": 22.3, "optB86b-vdW": 22.9, "LDA": 24.4}, "gap_eV": {"r²SCAN+rVV10": 1.29, "rev-vdW-DF2": 0.814, "rev-vdW-DF2 with spin–orbit coupling": 0.64, "optB86b-vdW": 0.872, "LDA": 0.923, "HSE06": 1.593}, "valence_and_conduction_edges_against_the_vacuum_above_eV": {"r²SCAN+rVV10": [-5.485, -4.195], "rev-vdW-DF2": [-5.412, -4.598], "rev-vdW-DF2 with spin–orbit coupling": [-5.187, -4.547], "optB86b-vdW": [-5.388, -4.516], "LDA": [-5.399, -4.476], "HSE06": [-5.691, -4.099]}, "their_places": {"r²SCAN+rVV10": ["0.12 of the way from Γ to K, with 50% and 50% on the layers from the bottom", "Γ, with 50% and 50% on the layers from the bottom"], "rev-vdW-DF2 with spin–orbit coupling": ["Γ, with 50% and 50% on the layers from the bottom", "Γ, with 50% and 50% on the layers from the bottom"], "HSE06": ["0.09 of the way from Γ to M, with 50% and 50% on the layers from the bottom", "Γ, with 50% and 50% on the layers from the bottom"]}}, "second hollow": {"sites": "AbbA CbbC", "energy_over_the_first_hollow_meV_per_cell": {"r²SCAN+rVV10": -3.97, "LDA": -23.73, "HSE06-D3(BJ)": -18.18}, "spacing_A": {"r²SCAN+rVV10": 2.978, "rev-vdW-DF2": 2.817, "optB86b-vdW": 2.835, "LDA": 2.631}, "upward_force_left_on_the_upper_layer_eV_per_A_per_cell": {"HSE06-D3(BJ)": -0.093}, "shear_mode_of_rigid_layers_per_cm": {"r²SCAN+rVV10": 14.5, "optB86b-vdW": 15.7, "LDA": 18.9}, "breathing_mode_of_rigid_layers_per_cm": {"r²SCAN+rVV10": 20.9, "rev-vdW-DF2": 21.4, "optB86b-vdW": 21.1, "LDA": 23.7}, "gap_eV": {"r²SCAN+rVV10": 1.18, "rev-vdW-DF2": 0.694, "rev-vdW-DF2 with spin–orbit coupling": 0.588, "optB86b-vdW": 0.759, "LDA": 0.752, "HSE06": 1.486}, "valence_and_conduction_edges_against_the_vacuum_above_eV": {"r²SCAN+rVV10": [-5.431, -4.251], "rev-vdW-DF2": [-5.344, -4.65], "rev-vdW-DF2 with spin–orbit coupling": [-5.186, -4.598], "optB86b-vdW": [-5.323, -4.564], "LDA": [-5.302, -4.55], "HSE06": [-5.636, -4.15]}, "their_places": {"r²SCAN+rVV10": ["0.12 of the way from Γ to K, with 50% and 50% on the layers from the bottom", "Γ, with 50% and 50% on the layers from the bottom"], "rev-vdW-DF2 with spin–orbit coupling": ["Γ, with 50% and 50% on the layers from the bottom", "Γ, with 50% and 50% on the layers from the bottom"], "HSE06": ["0.12 of the way from Γ to K, with 50% and 50% on the layers from the bottom", "Γ, with 50% and 50% on the layers from the bottom"]}}, "bridge": {"sites": "midway between the hollows", "energy_over_the_first_hollow_meV_per_cell": {"r²SCAN+rVV10": 22.73, "LDA": 18.83, "HSE06-D3(BJ)": 27.88}, "spacing_A": {"r²SCAN+rVV10": 3.207, "LDA": 2.957}, "upward_force_left_on_the_upper_layer_eV_per_A_per_cell": {"HSE06-D3(BJ)": -0.088}}, "eclipsed": {"sites": "AbbA AccA", "energy_over_the_first_hollow_meV_per_cell": {"r²SCAN+rVV10": 102.03, "LDA": 92.83, "HSE06-D3(BJ)": 152.99}, "spacing_A": {"r²SCAN+rVV10": 3.919, "rev-vdW-DF2": 3.825, "optB86b-vdW": 3.806, "LDA": 3.731}, "upward_force_left_on_the_upper_layer_eV_per_A_per_cell": {"HSE06-D3(BJ)": -0.076}}}, "sliding_between_the_hollows": {"methods_agree_on_the_lower_hollow": "yes", "barrier_from_the_lower_hollow_meV_per_cell": {"r²SCAN+rVV10": 26.72, "LDA": 42.75}, "barrier_from_the_lower_hollow_meV_per_A2": {"r²SCAN+rVV10": 1.788, "LDA": 2.942}, "barrier_from_the_higher_hollow_meV_per_cell": {"r²SCAN+rVV10": 22.74, "LDA": 19.03}, "largest_shear_stress_out_of_the_lower_hollow_MPa": {"r²SCAN+rVV10": 391.0, "LDA": 636.0}}, "r²SCAN+rVV10_along_the_long_diagonal": {"shift_from_the_eclipsed_stacking_A": [0.0, 1.199, 2.398, 2.998, 3.598, 4.197, 4.797, 5.996], "energy_meV_per_cell": [102.03, 66.54, 0.0, 12.6, 22.73, 11.92, -3.97, 68.0], "spacing_A": [3.919, 3.555, 3.099, 3.167, 3.207, 3.096, 2.978, 3.553]}, "r²SCAN+rVV10_structure_in_the_second_hollow": {"cell_A": [[3.5976, -2.0771, 0.0], [3.5976, 2.0771, 0.0], [0.0, 0.0, 29.0]], "fractional_positions": {"Te": "0.0000 0.0000 0.2608; 0.6667 0.6667 0.7392", "In": "0.3333 0.3333 0.3114; 0.3333 0.3333 0.4074; 0.3333 0.3333 0.5926; 0.3333 0.3333 0.6886", "Se": "0.0000 0.0000 0.4487; 0.6667 0.6667 0.5513"}}, "run_times": ["r²SCAN+rVV10 relaxation in VASP, 6 runs (4 to 8 atoms): 108 to 846 s each on 8 vCPUs (AMD EPYC, Intel Xeon).", "r²SCAN+rVV10 relaxation in VASP, 5 runs (8 atoms): 524 to 916 s each on 16 vCPUs (AMD EPYC, Intel Xeon).", "r²SCAN+rVV10 single point and bands in VASP, 2 runs (8 atoms): 192 to 308 s each on 16 vCPUs (AMD EPYC).", "r²SCAN+rVV10 single points in VASP, 2 runs (8 atoms): 965 to 1,049 s each on 8 vCPUs (AMD EPYC, Intel Xeon).", "rev-vdW-DF2 relaxation in VASP, 10 runs (4 to 8 atoms): 61 to 614 s each on 8 vCPUs (AMD EPYC, Intel Xeon).", "rev-vdW-DF2 single point and bands in VASP, 2 runs (8 atoms): 71 to 162 s each on 16 vCPUs (AMD EPYC).", "rev-vdW-DF2 single point and bands with spin–orbit coupling in VASP, 2 runs (8 atoms): 371 to 485 s each on 32 vCPUs (AMD EPYC).", "rev-vdW-DF2 single points in VASP, 2 runs (8 atoms): 417 to 559 s each on 8 vCPUs (AMD EPYC).", "optB86b-vdW relaxation in VASP, 10 runs (4 to 8 atoms): 92 to 707 s each on 8 vCPUs (AMD EPYC, Intel Xeon).", "optB86b-vdW single point and bands in VASP, 2 runs (8 atoms): 121 to 132 s each on 16 vCPUs (AMD EPYC).", "optB86b-vdW single points in VASP, 2 runs (8 atoms): 668 to 885 s each on 8 vCPUs (AMD EPYC, Intel Xeon).", "LDA relaxation in VASP, 10 runs (4 to 8 atoms): 31 to 436 s each on 8 vCPUs (AMD EPYC, Intel Xeon).", "LDA single point and bands in VASP, 2 runs (8 atoms): 102 to 115 s each on 16 vCPUs (AMD EPYC).", "LDA single points in VASP, 2 runs (8 atoms): 223 to 240 s each on 8 vCPUs (AMD EPYC, Intel Xeon).", "HSE06-D3(BJ) single point in VASP, 4 runs (8 atoms): 751 to 1,117 s each on 32 vCPUs (AMD EPYC, Intel Xeon).", "r²SCAN+rVV10 single points with spin in VASP, 2 runs (8 atoms): 772 to 920 s each on 8 vCPUs (AMD EPYC).", "r²SCAN+rVV10 single points of the layers, together and alone, in VASP, 2 runs (8 atoms): 315 to 690 s each on 8 vCPUs (AMD EPYC).", "r²SCAN+rVV10 relaxation in VASP (8 atoms): 777 s on 32 vCPUs (AMD EPYC)."]}